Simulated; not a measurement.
{"formula": "Ti2Ru3As2", "space_group": "R3m", "property": "Mössbauer parameters", "of": {"nucleus": "99Ru"}, "method": {"name": "r²SCAN", "program": "dft", "known_error": "In our tests its isomer shifts missed 11 measured ones by 0.06 mm/s on average, of a range of 1.9."}, "notes": ["The parameters are for atoms at rest. Velocities are for the γ ray of 89.4 keV. The coupling is eQVzz, for the excited level's tabulated quadrupole moment Q of +231 mb (Stone, IAEA, INDC(NDS)-0833, 2021). A site's number counts its element's sites in the structure's order.", "The isomer shift is against Ru metal, from the density at the nucleus by a straight line that is fitted to the measured shifts of 11 sites. Four of those are complex ions, which we calculated in salts of our own choice. We haven't compared this nucleus's calculated couplings with measured ones."], "structure": {"cell": {"a": 4.211, "c": 20.565}, "sites": [["Ti", "3a", 0, 0, 0], ["Ti", "3a", 0, 0, 0.4889], ["Ru", "3a", 0, 0, 0.1227], ["Ru", "3a", 0, 0, 0.6173], ["Ru", "3a", 0, 0, 0.8719], ["As", "3a", 0, 0, 0.2523], ["As", "3a", 0, 0, 0.7403]], "relaxed_in": "r²SCAN", "starting_structure": "a calculated one from the Open Quantum Materials Database"}, "values": {"sites": {"Ru1": {"isomer_shift_mm_per_s": -0.42, "quadrupole_coupling_mm_per_s": 0.34, "Vzz_1e21_V_per_m2": 4.39, "asymmetry": 0, "Vzz_axis": "along c (along its bonds to As and Ti)"}, "Ru2": {"isomer_shift_mm_per_s": -0.39, "quadrupole_coupling_mm_per_s": -0.16, "Vzz_1e21_V_per_m2": -2.08, "asymmetry": 0, "Vzz_axis": "along c (along its bonds to As and Ti)"}, "Ru3": {"isomer_shift_mm_per_s": -0.61, "quadrupole_coupling_mm_per_s": -0.06, "Vzz_1e21_V_per_m2": -0.78, "asymmetry": 0, "Vzz_axis": "along c (along its bonds to As and Ti)"}}, "mean_isomer_shift_mm_per_s": -0.47}, "ground_state": {"method": "r²SCAN", "program": "dft", "energy_above_hull_meV_per_atom": 29, "magnetic_order": "none"}, "notes_on_the_results": {"notes": ["By Löwdin's projections, Ru1's d orbitals hold 7.54 electrons, and dxy + dx²−y² − (dxz + dyz)/2 − dz² is +0.11, with z along the axis of Vzz; Ru2's d orbitals hold 7.54 electrons, and dxy + dx²−y² − (dxz + dyz)/2 − dz² is −0.06, with z along the axis of Vzz; Ru3's d orbitals hold 7.53 electrons, and dxy + dx²−y² − (dxz + dyz)/2 − dz² is −0.05, with z along the axis of Vzz. These counts move charge from anions to cations, so they compare only between sites with like neighbours, and to about 0.03 electron. A positive imbalance makes Vzz more positive, but uneven p orbitals, which aren't counted, often outweigh it.", "The remaining notes are on the crystal's structure and ground state.", "At its size, the gap in r²SCAN is typically 20 to 40% too narrow, by our tests, and can be under half the real one."]}, "run_times": {"this_property": ["r²SCAN single point with electric field gradients (7 atoms, 392 k-points): 17 s on 4 vCPUs (AMD EPYC).", "r²SCAN single point (7 atoms, 392 k-points): 20 s on 4 vCPUs (AMD EPYC).", "Together these used 2.5 vCPU-minutes."]}}